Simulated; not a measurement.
{"formula": "Mg4Ta2O9", "space_group": "P-3c1", "property": "the electronic and static permittivities, Born charges and optical vibrations at Γ", "method": {"name": "the dielectric response, starting from the crystal as relaxed in PBE", "program": "our DFT code", "run_in": "PBE", "as_run": ["Our DFT code calculated the response to a field and the vibrations at Γ by perturbation theory in PBE, for the relaxed crystal. The k-mesh may be coarse for the vibrations. It wasn't refined further, since a small error in their forces would change the static permittivity by under 4%."], "by_quantity": ["birefringence: PBE, of the electrons alone, at long wavelengths; in size", "refractive index: PBE, of the electrons alone, at long wavelengths"], "in_general": "Perturbation theory gives the electronic permittivity and, except in most magnets, the Born charges. Where it can't take the ground state's functional, another stands in. Harmonic vibrations give the ions' part. Against measurements, r²SCAN's electronic permittivity was typically 5% off (HSE06's 2%), at worst 31% high or 66% low, and the top frequency 3%. Across 120 crystals, r²SCAN's static permittivity was typically 4% off below 20, and 21% above. Our DFT code gives the electrons' response and force constants. A repeat uses VASP. Our own scripts take slopes where runs give only forces or Berry phases, impose symmetry and sum rules, find the modes, and apply Gonze and Lee's formulas."}, "notes": ["Our DFT code calculated the response to a field and the vibrations at Γ by perturbation theory in PBE, for the relaxed crystal. The k-mesh may be coarse for the vibrations. It wasn't refined further, since a small error in their forces would change the static permittivity by under 4%."], "structure": {"cell": {"a": 5.207, "c": 14.174}, "sites": [["Mg", "4d", "1/3", "2/3", 0.0166], ["Mg", "4d", "1/3", "2/3", 0.3087], ["Ta", "4c", 0, 0, 0.1428], ["O", "6f", 0.2879, 0, 0.25], ["O", "12g", 0.0287, 0.3453, 0.9152]], "relaxed_in": "PBE", "starting_structure": "a measured one from the Crystallography Open Database"}, "values": {"electronic_permittivity": 3.82, "static_permittivity": 13.3, "refractive_index": 1.953, "birefringence": 0.019, "lowest_optical_vibration_at_Γ_in_cm⁻¹": 72, "highest_vibration_at_Γ_without_the_longitudinal_shift_in_cm⁻¹": 786, "highest_vibration_at_Γ_with_the_longitudinal_shift_in_cm⁻¹": 786}, "notes_on_the_results": {"notes": ["Electronic permittivity ε∞, with the ions held: 3.84 in the plane of a and b and 3.76 along c, with a mean of 3.82. Well below the gap and above the vibrations, the mean gives a refractive index of 1.953, and the birefringence is 0.019, with the lower index for a field along c.", "Born charges in e, as means over directions: Mg1 +2.51, Mg2 +2.10 (principal values +1.57, +2.37 and +2.37), Ta +5.09, O1 −2.14 (principal values −2.68, −2.37 and −1.37), O2 −2.17 (principal values −3.58, −1.61 and −1.31).", "Static permittivity, with the ions free and the cell held: 12.7 in the plane of a and b and 14.5 along c, with a mean of 13.3. Of the 9.44 that the ions add to the mean, 2.29 comes from the vibration at 277 cm⁻¹ (kinetic energy 78% O and 14% Mg), 1.23 from that at 287 cm⁻¹ (50% O and 49% Mg) and 0.98 from that at 281 cm⁻¹ (52% O and 48% Mg). The lowest vibration that adds 0.1 or more is at 72 cm⁻¹ (71% Ta, 16% O and 14% Mg), and adds 0.12. The polar vibrations' mean frequency, weighted by what each adds and taken over inverse squares, is 286 cm⁻¹.", "Optical vibrations at Γ, without the longitudinal shift, run from 72 to 786 cm⁻¹, and number 87. The lowest one's kinetic energy is 71% Ta, 16% O and 14% Mg, and the highest one's 97% O. With the field that a long polar wave brings, the polar vibrations reach 776 cm⁻¹ at most, so the highest frequency is still the 786 of one that isn't polar."]}, "run_times": {"this_calculation": ["Our DFT code, PBE DFPT Γ-point phonons, permittivity and Born charges with their ground state (30 atoms, 36 k-points, 36-point k-mesh for the field's response in a reduced basis): 2.5 min on 16 vCPUs (AMD EPYC)."]}}